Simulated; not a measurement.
{"formula": "AuSe", "space_group": "C2/m", "property": "the cohesive energy, and the share of it that comes from correlation", "method": {"name": "AFQMC on cohesion, starting from the crystal as relaxed in r²SCAN", "program": "Our DFT code; VASP 6.6.1", "as_run": ["Our DFT code calculated the energy by auxiliary-field quantum Monte Carlo (AFQMC) for the structure that r²SCAN relaxed, in a supercell of 8 atoms at one k-point, with a basis made from PBEsol's orbitals. VASP carried it to the infinite crystal by the random-phase approximation (RPA) on Hartree–Fock orbitals."], "by_quantity": ["cohesive energy: AFQMC"], "in_general": "Auxiliary-field quantum Monte Carlo (AFQMC), without a constraint, in a supercell of up to 168 electrons, carried to the infinite crystal by Hartree–Fock and the random-phase approximation (RPA). It leaves out vibrations and spin–orbit coupling. Our DFT code does the random walk, with harder atomic datasets than a ground state's, at their own cutoff. VASP gives Hartree–Fock and the RPA. Our own scripts choose the supercells, extrapolate in the basis and the k-mesh, and add the parts.", "caveats": ["The error is judged from tests against measurements, the walk's noise and the supercell's shape.", "Another known form has the same space group, so a measurement may be of that."]}, "notes": ["Our DFT code calculated the energy by auxiliary-field quantum Monte Carlo (AFQMC) for the structure that r²SCAN relaxed, in a supercell of 8 atoms at one k-point, with a basis made from PBEsol's orbitals. VASP carried it to the infinite crystal by the random-phase approximation (RPA) on Hartree–Fock orbitals.", "All of these leave out spin–orbit coupling, which lowers a free atom of Se. That would make a measured cohesive energy lower by up to 0.06 eV per atom, which the error doesn't include.", "The error is judged from tests against measurements, the walk's noise and the supercell's shape. Much of it cancels between two forms of one formula, whose corrections have differed by about 0.02 eV per atom in our runs. The walk had 221 orbitals, and was carried to a complete basis by walking with more for each electron in a cell of 4 atoms. The last part of that way is by a rule that we fitted on smaller crystals and free atoms. It adds 0.65 eV per atom to the crystal's energy, which the free atoms' calculated part largely cancels."], "caution": "Some of these results are doubtful; see the notes after them.", "values": {"cohesive_energy_by_AFQMC_in_eV_per_atom": 3.1, "correction_by_AFQMC_to_the_cohesive_energy_in_eV_per_atom": -0.01, "share_of_the_cohesive_energy_that_comes_from_correlation_in_%": 66}, "structure": {"cell": {"a": 8.82, "b": 3.691, "c": 6.362, "beta": 104.33}, "sites": [["Au", "2a", 0, 0, 0], ["Au", "2d", 0, 0.5, 0.5], ["Se", "4i", 0.1483, 0, 0.726]], "relaxed_in": "r²SCAN", "starting_structure": "a measured one from the Crystallography Open Database"}, "notes_on_the_results": {"notes": ["Cohesive energy by AFQMC: 3.10 ± 0.12 eV per atom, from free atoms that are calculated in the same way, without zero-point motion.", "r²SCAN itself gives 3.11 eV per atom, so the correction by AFQMC is −0.01 ± 0.12.", "That correction is no more than its error, so it doesn't settle whether the two methods disagree.", "On the same structure, Hartree–Fock gives 1.06 eV per atom, and with the RPA's correlation on its orbitals it gives 2.58. The walk adds 0.52 to that, since the RPA overstates the free atoms' correlation more than the crystal's. So correlation gives 66 ± 1% of the cohesive energy."], "on_the_method": {"uncertainty_of_the_calculation": {"cohesive energy": "0.12 eV per atom"}}}, "run_times": {"this_calculation": ["Our DFT code, PBEsol ground state (4 atoms, 24 k-points): 2 s on 4 vCPUs (AMD EPYC).", "Our DFT code, free-projection AFQMC energy with its PBEsol orbitals (8 atoms, 1 k-point, 68 correlated electrons, 221 orbitals, statistical error of 1.3 meV per atom): 21 min on 32 vCPUs (Intel Xeon).", "Our DFT code, free-projection AFQMC energy with its PBEsol orbitals, 2 runs (4 atoms, 1 k-point, 34 correlated electrons): 3.8 min (111 orbitals, statistical error of 1.7 meV per atom) and 5.9 min (204 orbitals, statistical error of 1.5 meV per atom) on 16 vCPUs."]}}